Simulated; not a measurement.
{"formula": "La3Ag3Au2", "space_group": "P-62m", "property": "orbital make-up of the electronic states", "method": {"name": "r²SCAN, with Löwdin's projections of the states", "program": "our DFT code", "known_error": "In our tests on 61 crystals, our DFT code and VASP agreed within 0.05 eV on a centre and 1 point on a share nine times in ten, but another choice of orbitals often changes a share by 10 to 60% of itself, and typically moves a centre by 0.1 eV, or by 0.3 for an early metal's d and 0.7 for a metal's p."}, "notes": ["Our DFT code projects the states on free atoms' orbitals, made orthogonal by Löwdin's method, and our own script averages over energy, so counts and shares are approximate.", "A shell's centre is the mean energy of the middle 80% of its filled states, over all its element's atoms, and its marks are the means around their 10% and 90% points. Its count includes its share of the bonds, so a formally empty shell has one too.", "Energies are from the Fermi level, and states are counted down to −12 eV, or −17 for La 5d. A shell may have gaps between its marks, so its centre is a mean and needn't be a level. Weight in a distant band can pull a mark far out, and the centre too.", "Densities of states are of both spins, and are converged to about 5%, except beside narrow peaks and in dips. Those at the Fermi level are averaged over about 0.1 eV, so beside a steep edge they take in its tail.", "The rest of the states lies in shells that aren't named, such as most elements' outer s, or in no orbital, as between the atoms. Most metals' empty p shells aren't projected on, so their neighbours' counts and shares take in part of that weight.", "The d shell of La is wide enough to take in part of the neighbours' states, so its weight in the filled states and at the Fermi level can be too high.", "The f shell of La is empty in the free atom, so its count is mixed in from other states, and its weight in the filled states and at the Fermi level depends much on the projection.", "These states are calculated without spin–orbit coupling, which would split Au 5d."], "structure": {"cell": {"a": 7.607, "c": 4.075}, "sites": [["La", "3f", 0.3828, 0, 0], ["Ag", "3g", 0.7714, 0, 0.5], ["Au", "2d", "1/3", "2/3", 0.5]], "relaxed_in": "r²SCAN", "starting_structure": "a calculated one from the Alexandria database"}, "values": {"filled_shells": {"La 5d": {"electrons_per_atom": 2.3, "centre_eV": -2.33, "lower_mark_eV": -5.7, "upper_mark_eV": -0.2}, "La 4f": {"electrons_per_atom": 0.2, "centre_eV": -2.33, "lower_mark_eV": -5.5, "upper_mark_eV": -0.1}, "Ag 4d": {"electrons_per_atom": 9.8, "centre_eV": -5.03, "lower_mark_eV": -5.8, "upper_mark_eV": -4.3}, "Au 5d": {"electrons_per_atom": 9.5, "centre_eV": -5.2, "lower_mark_eV": -5.8, "upper_mark_eV": -4.3}}, "states_at_the_fermi_level_per_eV_per_atom": 0.76, "mean_states_per_eV_per_atom_in_ranges_from_the_fermi_level": {"−1.5 to 0 eV": 0.46, "−0.3 to 0 eV": 0.75, "0 to 0.3 eV": 0.67, "0 to 1.5 eV": 0.95}, "shares_at_the_fermi_level_percent": {"La 5d": 61, "La 4f": 7, "Ag 4d": 2, "Au 5d": 2, "the rest": 28}, "states_at_the_fermi_level_per_eV_per_atom_of_its_element": {"La 5d": 1.22, "La 4f": 0.14, "Ag 4d": 0.04, "Au 5d": 0.057}}, "ground_state": {"method": "r²SCAN", "program": "our DFT code", "energy_above_hull_meV_per_atom": 49, "magnetic_order": "none"}, "notes_on_the_results": {"notes": ["Within 1.5 eV of the Fermi level the density of states, per eV and atom and averaged over about 0.1 eV, is highest (1.70) at the upper end of that range. Within 1.5 eV of the Fermi level it is lowest (0.18) at −0.85 eV."]}, "run_times": {"this_property": ["Our DFT code, r²SCAN single point with density of states (8 atoms, 324 k-points, 1,600-point k-mesh for the density of states): 87 s on 4 vCPUs (AMD EPYC)."]}}